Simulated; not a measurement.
{"formula": "Sn2P2S6", "space_group": "Pc", "property": "an insulator's quasiparticle gap, with spin–orbit coupling", "method": {"name": "G₀W₀ with spin–orbit coupling, starting from the crystal as relaxed in r²SCAN", "program": "dft", "run_in": "G₀W₀ with spin–orbit coupling", "as_run": ["G₀W₀ from r²SCAN, by the DFT code, on the structure that r²SCAN relaxed in the DFT code, with the screening's full dependence on frequency and without phonons. Each band edge is then moved as spin–orbit coupling moves it in r²SCAN."], "by_quantity": ["band gap, least direct gap: G₀W₀ from r²SCAN, plus r²SCAN's shift by spin–orbit coupling"], "in_general": "One step of many-body perturbation theory corrects the band edges, usually r²SCAN's. With elements beyond Ni, each then moves as spin–orbit coupling moves it in r²SCAN. Excitons and phonons are left out. On 23 heavy-atom crystals it missed measured gaps by 0.2 eV on average and 0.9 at worst, mostly too wide. Beyond those, CsF's was 0.8 too narrow. Copper's filled d levels make gaps about 1 eV too narrow, probably partly because our basis is incomplete. The DFT code calculates the quasiparticle levels, and r²SCAN's with and without the coupling. Our own scripts extrapolate the first in plane waves and k-points, interpolate them onto the crystal's denser bands, and add the coupling's effect.", "caveats": ["No parameter was fitted to measurement, but r²SCAN is G₀W₀'s usual start here because it came nearest to measured gaps in tests, which may have included this crystal."]}, "notes": ["G₀W₀ from r²SCAN, by the DFT code, on the structure that r²SCAN relaxed in the DFT code, with the screening's full dependence on frequency and without phonons. Each band edge is then moved as spin–orbit coupling moves it in r²SCAN."], "caution": "Some of these results are doubtful; see the notes after them.", "structure": {"cell": {"a": 6.601, "b": 7.577, "c": 11.885, "beta": 123.88}, "sites": [["Sn", "2a", 0, 0.1042, 0], ["Sn", "2a", 0.4599, 0.3623, 0.5175], ["P", "2a", 0.08, 0.3628, 0.6414], ["P", "2a", 0.3289, 0.1435, 0.7708], ["S", "2a", 0.101, 0.0527, 0.2494], ["S", "2a", 0.3121, 0.4507, 0.1524], ["S", "2a", 0.4889, 0.0681, 0.6723], ["S", "2a", 0.5569, 0.2309, 0.9612], ["S", "2a", 0.8575, 0.2513, 0.4562], ["S", "2a", 0.905, 0.4525, 0.726]], "relaxed_in": "r²SCAN", "starting_structure": "a measured one from the Crystallography Open Database"}, "values": {"band_gap_by_G₀W₀_plus_r²SCAN's_shift_by_spin–orbit_coupling_in_eV": 3.22, "least_direct_gap_by_G₀W₀_plus_r²SCAN's_shift_by_spin–orbit_coupling_in_eV": 3.32, "excess_of_the_least_direct_gap_over_the_band_gap_by_G₀W₀_plus_r²SCAN's_shift_by_spin–orbit_coupling_in_eV": 0.1}, "notes_on_the_results": {"notes": ["Band gap in G₀W₀, with spin–orbit coupling: 3.22 eV, indirect, from a point near k = (0.16, 0.31, −0.19) to a point near k = (0.5, 0.21, −1). The least direct gap is 3.32 eV, at the zone-boundary point k = (0.5, 0, −1). Here k is in the reciprocal axes of the conventional cell. Without the coupling the band gap is 3.26 eV. The steps and the error that follow are of that gap.", "In r²SCAN, G₀W₀'s two edge states lie 2.38 eV apart. With bare exact exchange in place of r²SCAN's exchange and correlation they would lie 7.9 eV apart, so screening takes back 4.6 eV. The quasiparticles' weights Z are 0.77 at the top and 0.79 at the bottom.", "Convergence: 16 k-points, with the screening and the empty bands cut off at 100 eV, give an unconverged 3.11 eV. Extrapolating the mesh, from 8 and 16 points, changes that by 0.00 eV. Extrapolating the basis, by runs with harder PAW files and cutoffs of up to 260 eV on a coarser mesh, and by a remainder that is fitted to higher cutoffs in small cells, changes it by +0.15 eV. An edge lies between the mesh's points, where the correction is interpolated. The numerical error is about ±0.06 eV, mostly from the basis."], "on_the_method": {"caveats": ["An edge lies between the mesh's points, where the correction is interpolated. The numerical error is about ±0.06 eV, mostly from the basis."], "uncertainty_of_the_calculation": {"band gap": "0.06 eV"}}}, "run_times": {"this_calculation": ["G₀W₀@r²SCAN quasiparticle energies with their ground state, 3 runs (20 atoms): from 46 s (2 k-points, 2,465 bands, 165 eV screening cutoff) to 2.9 min (16 k-points, 1,195 bands, 100 eV screening cutoff) on 16 vCPUs, summing to 4.7 min.", "G₀W₀@r²SCAN quasiparticle energies with their ground state, 2 runs (20 atoms, 2 k-points): 28 s (1,195 bands, 100 eV screening cutoff) and 47 s (1,296 bands, 105 eV screening cutoff) on 4 vCPUs (Intel Xeon).", "G₀W₀@r²SCAN quasiparticle energies with their ground state (20 atoms, 2 k-points, 4,788 bands, 260 eV screening cutoff): 1.8 min on 60 vCPUs (Intel Xeon).", "r²SCAN single point with band energies, 2 runs (20 atoms, 24 k-points): 16 s (bands at 4 k-points) and 17 s (bands at 2 k-points) on 4 vCPUs (Intel Xeon).", "r²SCAN+SOC single point with band energies (20 atoms, 24 k-points, with a search for the band edges over many further k-points): 25 s on 16 vCPUs (AMD EPYC).", "Together these used 3.3 vCPU-hours."]}}